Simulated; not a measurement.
{"formula": "NaNiUS4", "space_group": "P2_1/m", "property": "Bader charges", "method": {"name": "r²SCAN, with Bader's analysis of the density", "program": "our DFT code", "known_error": "In our tests on over 100 crystals, our DFT code's and VASP's mean charges of an element differed by 0.01 e in the median, and by about 0.3 e at most, in perchlorates, where our DFT code's match a calculation with all the electrons."}, "notes": ["Sites are numbered by element in the order of the structure's list, and are given only where an element's atoms differ by 0.05 e or more.", "A Bader charge is not an oxidation state: in a salt it's usually smaller, and in an alloy it also counts how the atoms share the space.", "Our own script averages the atoms' charges, and gives any maximum of the density on a bond between two like atoms of a non-metal or metalloid to those atoms.", "Electrons between the atoms, as in an electride, count as an atom's unless the density has a maximum there.", "The values leave out spin–orbit coupling.", "The remaining notes are on the crystal's structure and ground state.", "A partly filled 5f shell has several states in r²SCAN, and a calculation can end in one that is up to 0.1 eV per atom above the lowest, with another gap and another ranking of the magnetic orders.", "The ground state's moments on uranium are the spins alone, without the orbital moments that spin–orbit coupling brings. The real moments on uranium, and their order, may be quite different, or they may vanish.", "r²SCAN puts the filled 5f levels of uranium too high and the empty ones too low, which can close a gap.", "Without a U, r²SCAN can turn an insulating sulfide or selenide with moments into a metal, as r²SCAN did GaV₄S₈ in our tests, though most such metals had no gap in HSE06 either.", "r²SCAN can give a metal moments that are too large, or that the real one lacks, and can choose the wrong order."], "values": {"mean_charges_e": {"Na": 0.89, "Ni": 0.6, "U": 2.12, "S": -0.9}, "charges_of_unlike_sites_e": {"S1": -1.0, "S2": -1.0, "S3": -0.81}, "mean_basin_volumes_Å3": {"Na": 9.9, "Ni": 11.9, "U": 18.5, "S": 26.3}}, "structure": {"cell": {"a": 6.645, "b": 5.661, "c": 8.125, "beta": 107.93}, "sites": [["Na", "2e", 0.2151, 0.25, 0.4391], ["Ni", "2e", 0.7259, 0.25, 0.8047], ["U", "2e", 0.2375, 0.25, 0.9391], ["S", "2e", 0.9169, 0.25, 0.0802], ["S", "2e", 0.938, 0.25, 0.6442], ["S", "4f", 0.4789, 0.5116, 0.7736]], "relaxed_in": "r²SCAN", "starting_structure": "a calculated one from the Alexandria database"}, "ground_state": {"method": "r²SCAN", "program": "our DFT code", "energy_above_hull_meV_per_atom": 132, "magnetic_order": "antiferromagnetic", "kind_of_order_is_decided_in_this_method": false}, "notes_on_the_results": {"notes": ["The remaining notes are on the crystal's structure and ground state.", "Spin–orbit coupling takes the ground state's density of states at the Fermi level from 0.40 to 0.48 per eV per atom."]}, "run_times": {"this_property": ["Our DFT code, r²SCAN single point with Bader charges (28 atoms, 144 k-points, spin-polarised): 1.9 min on 16 vCPUs (Intel Xeon)."]}}